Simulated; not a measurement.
{"formula": "Zn2SiO4", "space_group": "R-3", "property": "relaxed structure and ground state", "method": {"name": "BEEF-vdW", "program": "VASP 6.6.1", "in_general": "The crystal is relaxed with density functional theory in VASP, a plane-wave PAW code, using BEEF-vdW, a nonlocal van der Waals functional that was trained on molecules, solids and surfaces, with spin. DFT starts from a learned potential's guess (PET-MAD or PET-OMat) where that lies near the starting structure, and from the starting structure too where the guess goes far. A few collinear magnetic orders are tried wherever a moment survives, and the relaxation keeps the starting symmetry unless such an order lowers it. All this is at 0 K, for perfectly ordered crystals, without zero-point energy, spin–orbit coupling or a Hubbard U. VASP gives the energies, forces and stresses, and our own optimiser moves the atoms and the cell, with the stress corrected for the finite cutoff."}, "structure": {"cell": {"a": 14.155, "c": 9.443}, "sites": [["Zn", "18f", 0.0147, 0.2086, 0.084], ["Zn", "18f", 0.0217, 0.2135, 0.4182], ["Si", "18f", 0.0139, 0.2101, 0.7506], ["O", "18f", 0.0027, 0.3204, 0.7485], ["O", "18f", 0.0752, 0.2053, 0.8959], ["O", "18f", 0.0797, 0.2063, 0.608], ["O", "18f", 0.1043, 0.2155, 0.2491]], "relaxed_in": "BEEF-vdW", "starting_structure": "a measured one from the Crystallography Open Database", "before_relaxation": {"space_group": "R-3", "cell": {"a": 13.948, "c": 9.315}, "sites": [["Zn", "18f", 0.0174, 0.2091, 0.0846], ["Zn", "18f", 0.0231, 0.215, 0.4186], ["Si", "18f", 0.0161, 0.2116, 0.7506], ["O", "18f", 0.0042, 0.322, 0.751], ["O", "18f", 0.0773, 0.2056, 0.8964], ["O", "18f", 0.0836, 0.2092, 0.6074], ["O", "18f", 0.106, 0.2164, 0.2505]]}}, "values": {"volume_Å3_per_atom": 13.0, "density_g_per_cm3": 4.06, "formation_energy_eV_per_atom": -2.056, "band_gap_eV": 2.87, "least_direct_gap_eV": 2.87, "magnetic_order": "none"}, "measured": ["Measured at an unlisted temperature: a = 13.948 Å and c = 9.315 Å (Klaska et al., Acta Crystallographica B, 1978; COD 9007627). The relaxed volume is 4.4% larger. In the measured cell, the relaxed fractional coordinates put every atom within 0.05 Å of its measured place."], "notes_on_the_results": {"notes": ["Relaxed Zn₂SiO₄: space group R-3, 42 atoms in the primitive cell, 13.00 Å³ per atom, 4.06 g/cm³", "Neighbours: Zn1 and Zn2 have 4 O at 1.97 to 2.02 Å [ZnO₄ tetrahedron, angles 104 to 118°]. Si has 4 O (1 at 1.64 and 3 at 1.65 Å) [SiO₄ tetrahedron]. O1, O2, O3 and O4 have 1 Si at 1.64 to 1.65 Å and 2 Zn at 1.97 to 2.02 Å. The shortest Zn–Si distance is 3.14 Å and Zn–Zn 3.16 Å.", "Formation energy: −2.056 eV per atom, from hcp Zn (space group P6_3/mmc), Si (space group Fd-3m) and O₂ molecules.", "Magnetism: no moments survive from a start with parallel spins.", "Band gap (BEEF-vdW): 2.87 eV, direct, at Γ."]}, "run_times": {"this_calculation": ["The learned potential PET-MAD, first guess at the structure, which DFT may not use (42 atoms): 16 s on 4 vCPUs (AMD EPYC).", "VASP, BEEF-vdW single point, 2 runs (42 atoms): 4.3 min (3×3×3 k-mesh, spin-polarised, light settings) and 4.8 min (54 k-points) on 32 vCPUs.", "The learned potential PET-OMat, finite-difference Hessian to precondition DFT's relaxation (42 atoms): 14 s on 4 vCPUs (AMD EPYC).", "VASP, BEEF-vdW relaxation (42 atoms, 3×3×3 k-mesh, 5 steps): 19 min on 32 vCPUs (AMD EPYC).", "VASP, BEEF-vdW single point with band energies (42 atoms, 3×3×3 k-mesh, bands at 50 k-points): 14 min on 32 vCPUs (AMD EPYC).", "Together these used 22 vCPU-hours."]}}